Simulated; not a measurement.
{"formula": "LaCeGeI2", "space_group": "P3m1", "property": "Bader charges", "method": {"name": "r²SCAN+rVV10, with Bader's analysis of the density", "program": "our DFT code", "known_error": "In our tests on over 100 crystals, our DFT code's and VASP's mean charges of an element differed by 0.01 e in the median, and by about 0.3 e at most, in perchlorates, where our DFT code's match a calculation with all the electrons."}, "notes": ["A Bader charge is not an oxidation state: in a salt it's usually smaller, and in an alloy it also counts how the atoms share the space.", "Our own script averages the atoms' charges, and gives any maximum of the density on a bond between two like atoms of a non-metal or metalloid to those atoms.", "The values leave out spin–orbit coupling.", "The remaining notes are on the crystal's structure and ground state.", "r²SCAN leaves the 4f electron of trivalent Ce at the Fermi level, which can make an insulator a metal. A partly filled 4f shell has several states in r²SCAN, and a calculation can end in one that is up to 0.1 eV per atom above the lowest.", "The ground state leaves out spin–orbit coupling, which may narrow or close its gap.", "Beside the open 4f shell of trivalent Ce, Eu or Yb, the gap in r²SCAN+rVV10 usually opens at the 4f levels, and was 4 to 8 times too narrow in our tests on five oxides.", "r²SCAN+rVV10 can choose the wrong magnetic order, or give one to a crystal that really has none."], "caution": "The crystal's structure or ground state is in some doubt; see the notes after the results.", "structure": {"cell": {"a": 4.441, "c": 10.849}, "sites": [["La", "1a", 0, 0, 0], ["Ce", "1b", "1/3", "2/3", 0.3074], ["Ge", "1c", "2/3", "1/3", 0.1557], ["I", "1a", 0, 0, 0.4941], ["I", "1b", "1/3", "2/3", 0.8084]], "relaxed_in": "r²SCAN+rVV10", "starting_structure": "a calculated one from the Open Quantum Materials Database"}, "values": {"mean_charges_e": {"La": 1.64, "Ce": 1.61, "Ge": -1.89, "I": -0.68}, "mean_basin_volumes_Å3": {"La": 24.1, "Ce": 23.3, "Ge": 37.5, "I": 49.6}}, "ground_state": {"method": "r²SCAN+rVV10", "program": "our DFT code", "energy_above_hull_meV_per_atom": 2, "magnetic_order": "antiferromagnetic", "kind_of_order_is_decided_in_this_method": false}, "notes_on_the_results": {"notes": ["The remaining notes are on the crystal's structure and ground state.", "The magnetic order is undecided, since the states that were compared may fill their orbitals differently."]}, "run_times": {"this_property": ["Our DFT code, r²SCAN+rVV10 single point with Bader charges (10 atoms, 288 k-points, spin-polarised): 9.5 min on 16 vCPUs (Intel Xeon)."]}}